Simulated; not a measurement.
{"formula": "Y3AuIn3", "space_group": "C2/m", "property": "relaxed structure and formation energy", "method": {"name": "r²SCAN", "program": "our DFT code", "known_error": "On alloys and other crystals with few anions or none in our tests, it missed measured formation enthalpies by 0.05 eV per atom and volumes by 1.5% on average. Its competing phases and elements may have used any of our builds. Put on one zero, their energies agreed within 0.13 meV per atom in nine of ten, but about one magnetic run in fifty ended in another state."}, "notes": ["The values with spin–orbit coupling rest on a further run, with no atom moved. All the others leave it out. In our tests on six compounds, our DFT code and VASP differed by 0.01 eV per atom on average in the coupling's effect on the formation energy.", "The hull is built from a list of measured and predicted phases of these elements, in the same method. Most of those were relaxed by a learned potential and then loosely by DFT, which in a few left the potential's cell as it was.", "In our tests the cohesive energies of 22 transition metals missed by 0.4 eV per atom on average, and a compound carries its elements' errors in proportion.", "The states at the Fermi level are averaged over about 0.1 eV.", "A label such as Y1 counts that element's sites, in the structure's order.", "The formation energy is relative to hcp Y (ferromagnetic in r²SCAN, unlike the real metal; the moments lower that metal by about 40 meV per Y atom), fcc Au and tetragonal In.", "Our list of phases has no other structure of this formula, so none was compared."], "values": {"formation_energy_eV_per_atom": -0.695, "energy_above_hull_meV_per_atom": 43, "cohesive_energy_eV_per_atom": 3.98, "band_gap_eV": 0.0, "states_at_fermi_level_per_eV_per_atom": 0.48, "unenhanced_sommerfeld_coefficient_mJ_per_K2_per_mol_of_atoms": 1.13, "density_g_per_cm3": 7.35, "volume_Å3_per_atom": 26.07, "magnetic_order": "none", "formation_energy_with_spin_orbit_eV_per_atom": -0.71, "band_gap_with_spin_orbit_eV": 0.0, "states_at_fermi_level_with_spin_orbit_per_eV_per_atom": 0.47, "dimensions_of_bonding": 3, "is_polar": false, "nearest_neighbours_Å": {"Au–In": 2.73, "In–In": 2.87, "Y–In": 3.13, "Y–Au": 3.15}, "neighbours": {"Y1": "3 Au (1 at 3.17 and 2 at 3.33 Å), 7 In at 3.19 to 3.49 Å and 1 Y at 3.66 Å", "Y2": "7 In (1 at 3.13, 4 at 3.22 and 2 at 3.35 Å) and 2 Y at 3.70 and 3.73 Å", "Y3": "2 Au at 3.15 Å, 6 In at 3.17 to 3.32 Å and 2 Y at 3.66 and 3.70 Å", "Au": "4 In (2 at 2.73, 1 at 2.80 and 1 at 2.97 Å) and 5 Y (2 at 3.15, 1 at 3.17 and 2 at 3.33 Å)", "In1": "3 Au (2 at 2.73 and 1 at 2.97 Å), 1 In at 2.96 Å and 6 Y at 3.24 to 3.49 Å", "In2": "2 In at 2.87 and 2.90 Å and 7 Y at 3.13 to 3.35 Å", "In3": "1 Au at 2.80 Å, 1 In at 2.90 Å and 7 Y at 3.17 to 3.32 Å"}, "lowest_mixture_of_other_formulas": [{"formula": "Y5Au2In4", "space_group": "Pbam", "share_of_atoms": 0.698, "formation_energy_eV_per_atom": -0.771, "structure_is_by_analogy": true}, {"formula": "Y3In5", "space_group": "Pnma", "share_of_atoms": 0.254, "formation_energy_eV_per_atom": -0.621, "structure_is_from": "the Materials Project"}, {"formula": "YAuIn", "space_group": "P-62m", "share_of_atoms": 0.048, "formation_energy_eV_per_atom": -0.868, "structure_is_from": "the Materials Project"}], "energy_above_that_mixture_meV_per_atom": 43}, "structure": {"cell": {"a": 11.149, "b": 4.585, "c": 15.104, "beta": 108.99}, "sites": [["Y", "4i", 0.029, 0, 0.3798], ["Y", "4i", 0.1015, 0, 0.9233], ["Y", "4i", 0.2327, 0, 0.2328], ["Au", "4i", 0.2554, 0, 0.6213], ["In", "4i", 0.3597, 0, 0.4637], ["In", "4i", 0.3823, 0, 0.9239], ["In", "4i", 0.4842, 0, 0.7702]], "relaxed_in": "r²SCAN", "before_relaxation": {"source": "a guess, made by putting other elements into a known structure and scaling its cell", "space_group": "C2/m", "cell": {"a": 11.313, "b": 4.637, "c": 15.046, "beta": 109.97}, "sites": [["Y", "4i", 0.0297, 0, 0.3795], ["Y", "4i", 0.1038, 0, 0.9232], ["Y", "4i", 0.2403, 0, 0.227], ["Au", "4i", 0.2526, 0, 0.6094], ["In", "4i", 0.3648, 0, 0.4609], ["In", "4i", 0.3917, 0, 0.9243], ["In", "4i", 0.4675, 0, 0.7684]]}}, "notes_on_the_results": {"notes": ["DFT reaches this structure both by itself and after a learned potential has taken the relaxation's first steps. No distortion of lower symmetry was looked for, except any that an order of spins or orbitals brings, so the crystal may be unstable against one.", "No lower state came from starting with parallel or opposed spins."]}, "run_times": {"relaxation_and_ground_state": ["The learned potential PET-MAD, first guess at the structure, which DFT may not use (14 atoms): 13 s on 4 vCPUs (AMD EPYC).", "Our DFT code, r²SCAN single point, 2 runs (14 atoms, 36 k-points, spin-polarised): 50 to 62 s each on 4 vCPUs (Intel Xeon).", "Our DFT code, r²SCAN single point, 11 runs (14 atoms): from 9 s (120 k-points, light settings) to 30 s (120 k-points, spin-polarised, light settings) on 16 vCPUs, summing to 4.0 min.", "Our DFT code, r²SCAN relaxation, 3 runs (14 atoms, 6 steps): from 24 s (120 k-points) to 47 s (48 k-points, spin-polarised) on 16 vCPUs (Intel Xeon), summing to 1.8 min.", "Our DFT code, r²SCAN single point with band energies (14 atoms, 144 k-points, bands at 215 k-points): 72 s on 16 vCPUs (Intel Xeon).", "Our DFT code, r²SCAN single point with density of states (14 atoms, 64 k-points, 512-point k-mesh for the density of states): 30 s on 16 vCPUs (Intel Xeon).", "Our DFT code, r²SCAN+SOC single point with density of states (14 atoms, 64 k-points, 512-point k-mesh for the density of states): 3.1 min on 16 vCPUs (Intel Xeon).", "Together these used 3.0 vCPU-hours."]}}